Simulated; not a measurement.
{"formula": "Ru2CrSi", "space_group": "Fm-3m", "property": "Mössbauer parameters", "of": {"nucleus": "99Ru"}, "method": {"name": "r²SCAN", "program": "dft", "known_error": "In our tests its isomer shifts missed 11 measured ones by 0.06 mm/s on average, of a range of 1.9."}, "notes": ["The parameters are for atoms at rest. Velocities are for the γ ray of 89.4 keV. The coupling is eQVzz, for the excited level's tabulated quadrupole moment Q of +231 mb (Stone, IAEA, INDC(NDS)-0833, 2021).", "The hyperfine field rests on the calculated magnetic order, leaves out its orbital and dipolar parts, which can be as large, and isn't given as a value. In our tests on two oxides, with parallel spins, it was 0.9 and 2.9 times the measured one.", "The isomer shift is against Ru metal, from the density at the nucleus by a straight line that is fitted to the measured shifts of 11 sites. Four of those are complex ions, which we calculated in salts of our own choice. We haven't compared this nucleus's calculated couplings with measured ones.", "The gradients are those of the magnetic state, whose order, uneven filling of the orbitals or slight distortion can give a site a gradient or an asymmetry that the structure's symmetry forbids.", "The remaining notes are on the crystal's structure and ground state.", "In an intermetallic compound, boride, carbide or silicide of a transition metal, the gap in r²SCAN can be too wide as well as too narrow.", "r²SCAN can choose the wrong magnetic order, or give one to a crystal that really has none."], "structure": {"cell": {"a": 5.879}, "sites": [["Ru", "8c", 0.25, 0.25, 0.25], ["Cr", "4a", 0, 0, 0], ["Si", "4b", 0.5, 0.5, 0.5]], "relaxed_in": "r²SCAN", "starting_structure": "a calculated one from the Materials Project"}, "values": {"sites": {"Ru": {"isomer_shift_mm_per_s": -0.32, "quadrupole_coupling_mm_per_s": -0.01, "Vzz_1e21_V_per_m2": -0.161, "asymmetry": 0.26, "Vzz_axis": "along ⟨100⟩", "contact_hyperfine_field_T": null}}}, "ground_state": {"method": "r²SCAN", "program": "dft", "energy_above_hull_meV_per_atom": 0, "magnetic_order": "antiferromagnetic"}, "notes_on_the_results": {"notes": ["At Ru the calculation gives a contact hyperfine field of zero.", "By Löwdin's projections, Ru's d orbitals hold 7.47 electrons, and dxy + dx²−y² − (dxz + dyz)/2 − dz² is 0.00, with z along the axis of Vzz. These counts move charge from anions to cations, so they compare only between sites with like neighbours, and to about 0.03 electron. A positive imbalance makes Vzz more positive, but uneven p orbitals, which aren't counted, often outweigh it.", "The structure's symmetry would allow no gradient at Ru, but the magnetic order, or a distortion too slight to be shown, breaks that symmetry."]}, "run_times": {"this_property": ["r²SCAN single point with electric field gradients (16 atoms, 256 k-points, spin-polarised): 22 s on 16 vCPUs (AMD EPYC).", "r²SCAN single point (16 atoms, 256 k-points, spin-polarised): 32 s on 16 vCPUs (AMD EPYC).", "Together these used 14 vCPU-minutes."]}}